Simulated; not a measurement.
{"formula": "Fe3Al", "space_group": "Fm-3m", "property": "the elastic constants, and the bulk, shear and Young's moduli", "method": {"name": "small strains, starting from the crystal as relaxed in vdW-DF3-opt2", "program": "VASP 6.6.1", "run_in": "vdW-DF3-opt2", "as_run": ["VASP strained the relaxed crystal, in vdW-DF3-opt2."], "in_general": "The cell is strained slightly along each independent direction, its atoms are relaxed, and the elastic constants are read from the stresses, in the ground state's own method and magnetic order. The moduli are Hill's means for a dense polycrystal at 0 K. They say how a perfect crystal gives at first, and nothing of when it yields or breaks. Our DFT code, VASP or ABINIT gives the forces and stresses, and our own scripts fit the constants to them. Outside our DFT code they also relax the atoms, and they correct VASP's stress for its cutoff."}, "notes": ["VASP strained the relaxed crystal, in vdW-DF3-opt2."], "caution": "Some of these results are doubtful; see the notes after them.", "values": {"bulk_modulus_in_GPa": 187, "shear_modulus_in_GPa": 81, "Young's_modulus_in_GPa": 213}, "structure": {"cell": {"a": 5.693}, "sites": [["Fe", "4a", 0, 0, 0], ["Fe", "8c", 0.25, 0.25, 0.25], ["Al", "4b", 0.5, 0.5, 0.5]], "relaxed_in": "vdW-DF3-opt2", "starting_structure": "a calculated one from the Materials Project"}, "notes_on_the_results": {"notes": ["Elastic constants in GPa (atoms relaxed under strains of about 2%): C₁₁ = 230, C₁₂ = 165, C₄₄ = 148.", "A polycrystal, by Hill's mean: bulk modulus 187 GPa, shear modulus 81.1 GPa, Young's modulus 213 GPa, Poisson's ratio 0.31. The crystal is so anisotropic that the mean is only a rough guide, since Reuss's and Voigt's bounds put the shear modulus between 60.6 and 102 GPa."]}, "run_times": {"this_calculation": ["The learned potential PET-OMat, finite-difference Hessian to precondition DFT's relaxation, 3 runs (4 atoms): 1 to 8 s each on 4 vCPUs (Intel Xeon), summing to 16 s.", "VASP, vdW-DF3-opt2 relaxation in a fixed cell for the elastic constants, 3 runs (4 atoms, 18×18×18 k-mesh, spin-polarised): from 2.3 min (1 step) to 17 min (2 steps) on 16 vCPUs, summing to 31 min.", "Together these used 8.4 vCPU-hours."]}}